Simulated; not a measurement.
{"formula": "BaNbTeO6", "space_group": "P-31c", "property": "plasma frequency and Fermi velocity", "method": {"name": "r²SCAN", "program": "The DFT code and BoltzTraP2 26.3.1", "known_error": "In our tests on 28 metals, its plasma frequencies missed the measured ones by 13% in the median and were mostly too high, most of all in the magnets Fe and FeSn, at 1.7 and 2.6 times the measured."}, "notes": ["BoltzTraP2 interpolated the bands from 237 irreducible k-points. The sums over the Fermi surface are at 300 K, without spin–orbit coupling. The plasma frequency is Drude's, unscreened. All electrons are taken to have one mean free path λ, which isn't calculated. Correlations that make electrons heavier are left out."], "caution": "The crystal's structure or ground state is in some doubt; see the notes after the results.", "structure": {"cell": {"a": 5.436, "c": 11.316}, "sites": [["Ba", "2b", 0, 0, 0], ["Nb", "2c", "1/3", "2/3", 0.25], ["Te", "2d", "2/3", "1/3", 0.25], ["O", "12i", 0.0013, 0.3987, 0.1498]], "relaxed_in": "r²SCAN", "starting_structure": "a calculated one from the Alexandria database"}, "values": {"plasma_frequency_eV": 1.86, "rms_fermi_velocity_1e5_m_per_s": 3.02, "resistivity_times_mean_free_path_1e-16_ohm_m2": 43.7, "lowest_plasma_frequency_eV": 0.24, "highest_plasma_frequency_eV": 2.27, "resistivity_times_mean_free_path_along_best_axis_1e-16_ohm_m2": 29.3, "resistivity_times_mean_free_path_along_worst_axis_1e-16_ohm_m2": null}, "ground_state": {"method": "r²SCAN", "program": "dft", "energy_above_hull_meV_per_atom": 130, "magnetic_order": "none"}, "notes_on_the_results": {"notes": ["The plasma frequency is 2.27 eV in the ab plane and 0.24 along c, with a root mean square of 1.86. On their own k-mesh, these sums have 0.23 states per eV and atom at the Fermi level.", "The resistivity times λ is 29.3 × 10⁻¹⁶ Ω m² in the ab plane and 2200 along c, with a harmonic mean of 43.7. A product of over 999 isn't given as a value, since it is only rough, and the k-mesh's noise can make it far too low.", "The remaining notes are on the crystal's structure and ground state.", "By the formula's charges, its Te has a partly filled s shell, so in the real crystal those ions may split into two valences and open a gap. In our tests BaBiO₃, SrBiO₃ and BiO₂ were metals with one Bi site, but had gaps in lower forms with two."]}, "run_times": {"this_property": ["r²SCAN single point with band energies, 5 runs (18 atoms, 196 k-points): from 9 s (bands at 43 k-points) to 26 s (bands at 320 k-points) on 16 vCPUs (AMD EPYC), summing to 88 s.", "BoltzTraP2, band interpolation and Boltzmann transport, 3 runs (18 atoms, 2 bands): from 2 s (100 irreducible k-points) to 3 s (43 irreducible k-points) on 4 vCPUs (AMD EPYC), summing to 7 s.", "Together these used 24 vCPU-minutes."]}}